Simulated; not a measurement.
{"formula": "LuFe2O4", "space_group": "Pm", "property": "band gap and magnetic moments under pressure", "method": {"name": "r²SCAN+U (U = 2.5 eV on Fe), from cells of slightly less and more volume with the shape and atoms relaxed, at 0 K", "program": "dft", "known_error": "In our tests of r²SCAN on nine mostly stiff crystals without moments, the gap's dE/d ln V was on average 1.0 eV from the measured one and its dE/dP 7 meV per GPa, though a soft crystal's error per GPa can be many times that, and those tests say nothing of a magnet's slopes."}, "notes": ["The remaining notes are on the crystal's structure and ground state.", "In our tests on oxides, the gap in r²SCAN with a U missed measured ones by 0.5 eV on average, and was about as often too wide as too narrow.", "r²SCAN+U can choose the wrong magnetic order, or give one to a crystal that really has none."], "caution": "Some of these results are doubtful; see the notes after them.", "values": {"gap_slope_with_pressure_meV_per_GPa": null, "gap_slope_with_log_volume_eV": null, "least_direct_gap_slope_with_log_volume_eV": null, "log_moment_slope_with_log_volume": 0.01, "hydrostatic_bulk_modulus_GPa": 160}, "measured": ["Measured: bulk modulus 170 GPa (M2 monoclinic Pm high-pressure form, powder, 298 K, high-pressure phase, extrapolated to zero pressure, synchrotron XRD)."], "structure": {"cell": {"a": 5.82, "b": 3.249, "c": 8.389, "beta": 100.3}, "sites": [["Lu", "1a", 0, 0, 0], ["Lu", "1b", 0.4623, 0.5, 0.8685], ["Fe", "1a", 0.123, 0, 0.5658], ["Fe", "1a", 0.6607, 0, 0.5723], ["Fe", "1b", 0.3322, 0.5, 0.3062], ["Fe", "1b", 0.7997, 0.5, 0.293], ["O", "1a", 0.0861, 0, 0.313], ["O", "1a", 0.2049, 0, 0.8014], ["O", "1a", 0.5611, 0, 0.3299], ["O", "1a", 0.6895, 0, 0.7999], ["O", "1b", 0.2609, 0.5, 0.0732], ["O", "1b", 0.3939, 0.5, 0.5581], ["O", "1b", 0.7742, 0.5, 0.0631], ["O", "1b", 0.8711, 0.5, 0.539]], "relaxed_in": "r²SCAN+U (U = 2.5 eV on Fe)", "starting_structure": "a calculated one from the Open Quantum Materials Database"}, "ground_state": {"method": "r²SCAN+U", "program": "dft", "energy_above_hull_meV_per_atom": 27, "band_gap_eV": 1.07, "magnetic_order": "antiferromagnetic"}, "notes_on_the_results": {"notes": ["With 2% less and more volume (steps of 0.02 in ln V), and the shape and atoms relaxed, in the same magnetic order, the pressure changes by +3.24 and −3.15 GPa, which is a bulk modulus of 160 GPa. Each 1% of volume changes a by 0.57%, b by 0.19% and c by 0.24%, and the angles too.", "The r²SCAN+U gap changes by −112 meV when squeezed and by +97 meV when stretched. Those make no single slope. The squeezed side alone gives a dE/d ln V of 5.59 eV and the stretched side 4.87, and neither counts as a result.", "The least direct gap changes by −112 meV when squeezed and by +97 meV when stretched. Those make no single slope. The squeezed side alone gives a dE/d ln V of 5.60 eV and the stretched side 4.87, and neither counts as a result.", "The integral of the spin density's size, which is 1.20 μB per atom, changes by +0.02% when squeezed and by +0.05% when stretched, so d ln m/d ln V is 0.01.", "The remaining notes are on the crystal's structure and ground state.", "Another structure of this formula, one from the Materials Project in space group P-1, lies 7 meV per atom below the crystal.", "The lowest calculated mixture of competing phases rests on the fitted energy of Fe, with which that metal's compounds are usually off by 0.1 eV for each of its atoms, and seldom by over 0.3. Alloys and other metal-rich compounds of Fe are left out in r²SCAN+U, and one of them might lower the mixture.", "In its magnetic order, a distortion shifts atoms by up to 0.02 Å, which is averaged out in the structure that is given."]}, "run_times": {"this_property": ["r²SCAN+U relaxation in a fixed cell, 11 runs (28 atoms, 126 k-points, spin-polarised): from 90 s (1 step) to 6.7 min (7 steps) on 16 vCPUs (AMD EPYC), summing to 52 min.", "r²SCAN+U single point with band energies, 3 runs (28 atoms, 126 k-points, spin-polarised): from 1.8 min (bands at 68 k-points) to 2.0 min (bands at 69 k-points) on 16 vCPUs (AMD EPYC), summing to 5.8 min.", "Together these used 15 vCPU-hours."]}}